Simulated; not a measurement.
{"formula": "Ca2Au4Al3Ge", "space_group": "P-4m2", "property": "plasma frequency and Fermi velocity", "method": {"name": "r²SCAN", "program": "The DFT code and BoltzTraP2 26.3.1", "known_error": "In our tests on 28 metals, its plasma frequencies missed the measured ones by 13% in the median and were mostly too high, most of all in the magnets Fe and FeSn, at 1.7 and 2.6 times the measured."}, "notes": ["BoltzTraP2 interpolated the bands from 654 irreducible k-points. The sums over the Fermi surface are at 300 K, without spin–orbit coupling. The plasma frequency is Drude's, unscreened. All electrons are taken to have one mean free path λ, which isn't calculated. Correlations that make electrons heavier are left out."], "structure": {"cell": {"a": 4.358, "c": 10.621}, "sites": [["Ca", "2g", 0, 0.5, 0.2499], ["Au", "1a", 0, 0, 0], ["Au", "1b", 0.5, 0.5, 0], ["Au", "2g", 0, 0.5, 0.6379], ["Al", "1c", 0.5, 0.5, 0.5], ["Al", "2g", 0, 0.5, 0.8731], ["Ge", "1d", 0, 0, 0.5]], "relaxed_in": "r²SCAN", "starting_structure": "a calculated one from the Alexandria database"}, "values": {"plasma_frequency_eV": 5.09, "rms_fermi_velocity_1e5_m_per_s": 7.47, "resistivity_times_mean_free_path_1e-16_ohm_m2": 14.7, "lowest_plasma_frequency_eV": 2.36, "highest_plasma_frequency_eV": 6.01, "resistivity_times_mean_free_path_along_best_axis_1e-16_ohm_m2": 10.7, "resistivity_times_mean_free_path_along_worst_axis_1e-16_ohm_m2": 57.7}, "ground_state": {"method": "r²SCAN", "program": "dft", "energy_above_hull_meV_per_atom": 61, "magnetic_order": "none"}, "notes_on_the_results": {"notes": ["The plasma frequency is 6.01 eV in the ab plane and 2.36 along c, with a root mean square of 5.09. On their own k-mesh, these sums have 0.36 states per eV and atom at the Fermi level.", "The resistivity times λ is 10.7 × 10⁻¹⁶ Ω m² in the ab plane and 57.7 along c, with a harmonic mean of 14.7."]}, "run_times": {"this_property": ["r²SCAN single point with band energies (10 atoms, 256 k-points, bands at 50 k-points): 30 s on 4 vCPUs (AMD EPYC).", "r²SCAN single point with band energies, 6 runs (10 atoms, 256 k-points): from 15 s (bands at 105 k-points) to 32 s (bands at 320 k-points) on 16 vCPUs (AMD EPYC), summing to 2.4 min.", "BoltzTraP2, band interpolation and Boltzmann transport, 4 runs (10 atoms, 6 bands): from 8 s (252 irreducible k-points) to 10 s (50 irreducible k-points) on 4 vCPUs (AMD EPYC), summing to 35 s.", "Together these used 43 vCPU-minutes."]}}